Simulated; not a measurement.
{"series": "Capture at the (0/-1) level of defects on a site of O in quartz-type GeO₂", "what_changes": "the atom that is put in", "about": "These values are gathered from the members' own records, and the series may have further members that aren't given here. A pair of members is compared in the methods that have both. The methods disagree on it if two put it in opposite orders, each by more than any stated margin, and it's otherwise too close to tell if one is within that margin. Signs are counted likewise. A percentage is null where the mean size is within the margin. Agreement between methods doesn't show that they're right.", "quantities": [{"quantity": "the level above the valence band, in eV", "methods_and_checks": ["DFT, in supercells of 120 to 224 sites, with the screened hybrid HSE06, r²SCAN with 1/ε∞ of exact exchange (DD-r²SCAN), the middle-range hybrid HISS and plain r²SCAN. Each has its own band edges and its own curves, along the line between the two charges' minima. A small v is a vacancy. HSE06's levels passed their lab check, missing 55 measured ones, mostly in Si, Ge and GaN, by 0.13 eV on average (10% of the gap), while HISS's and r²SCAN's failed it. HSE06's differences within a host missed by 0.14 eV, nearly their own mean size, its only three in oxides were about 0.4 eV too shallow, and no gate oxide or silicon nitride was checked."], "members": [{"member": "N_O", "HSE06": 3.53, "DD-r²SCAN": 4.94, "HISS": 4.37, "r²SCAN": 2.62}, {"member": "F_O", "note": "0 is never the stable charge. Its own record has further notes. In F_O(-1), F has left its site.", "HSE06": 3.8, "DD-r²SCAN": 5.12, "HISS": 4.54, "r²SCAN": 2.87}], "agreement": {"margin": 0.03, "all methods": {"on_each_member's_sign": {"agree": 2, "disagree": 0}, "on_each_pair's_order": {"agree": 1, "disagree": 0}}, "DD-r²SCAN against HSE06": {"on_each_member's_sign": {"agree": 2, "disagree": 0}, "on_each_pair's_order": {"agree": 1, "disagree": 0}, "mean_difference": 1.37, "mean_absolute_difference_as_percent_of_the_mean_size": 37.2, "mean_absolute_difference_in_changes_between_members_as_percent_of_their_mean_size": 33.3}, "HISS against HSE06": {"on_each_member's_sign": {"agree": 2, "disagree": 0}, "on_each_pair's_order": {"agree": 1, "disagree": 0}, "mean_difference": 0.79, "mean_absolute_difference_as_percent_of_the_mean_size": 21.6, "mean_absolute_difference_in_changes_between_members_as_percent_of_their_mean_size": 37.0}, "r²SCAN against HSE06": {"on_each_member's_sign": {"agree": 2, "disagree": 0}, "on_each_pair's_order": {"agree": 1, "disagree": 0}, "mean_difference": -0.92, "mean_absolute_difference_as_percent_of_the_mean_size": 25.1, "mean_absolute_difference_in_changes_between_members_as_percent_of_their_mean_size": 7.4}}}, {"quantity": "the mean of the two charges' relaxation energies, in eV", "methods_and_checks": ["DFT, in supercells of 120 to 224 sites, with the screened hybrid HSE06, r²SCAN with 1/ε∞ of exact exchange (DD-r²SCAN), the middle-range hybrid HISS and plain r²SCAN. Each has its own band edges and its own curves, along the line between the two charges' minima. A small v is a vacancy. These missed their lab check: 20 in HSE06, mostly in GaN, were too large by 0.17 eV on average (53% of their mean), as an offset and not a factor, though changes within a host were good to 28%."], "members": [{"member": "N_O", "HSE06": 1.14, "DD-r²SCAN": 1.21, "HISS": 1.21, "r²SCAN": 1.07}, {"member": "F_O", "note": "0 is never the stable charge. Its own record has further notes. In F_O(-1), F has left its site.", "HSE06": 2.27, "DD-r²SCAN": 2.58, "HISS": 2.6, "r²SCAN": 2.01}], "agreement": {"margin": 0.03, "all methods": {"on_each_member's_sign": {"agree": 2, "disagree": 0}, "on_each_pair's_order": {"agree": 1, "disagree": 0}}, "DD-r²SCAN against HSE06": {"on_each_member's_sign": {"agree": 2, "disagree": 0}, "on_each_pair's_order": {"agree": 1, "disagree": 0}, "mean_difference": 0.19, "mean_absolute_difference_as_percent_of_the_mean_size": 11.1, "mean_absolute_difference_in_changes_between_members_as_percent_of_their_mean_size": 21.2}, "HISS against HSE06": {"on_each_member's_sign": {"agree": 2, "disagree": 0}, "on_each_pair's_order": {"agree": 1, "disagree": 0}, "mean_difference": 0.2, "mean_absolute_difference_as_percent_of_the_mean_size": 11.7, "mean_absolute_difference_in_changes_between_members_as_percent_of_their_mean_size": 23.0}, "r²SCAN against HSE06": {"on_each_member's_sign": {"agree": 2, "disagree": 0}, "on_each_pair's_order": {"agree": 1, "disagree": 0}, "mean_difference": -0.165, "mean_absolute_difference_as_percent_of_the_mean_size": 9.7, "mean_absolute_difference_in_changes_between_members_as_percent_of_their_mean_size": 16.8}}}, {"quantity": "the classical barrier to capturing an electron, in eV, where the level is in the gap and the curves give one under 2.5", "methods_and_checks": ["DFT, in supercells of 120 to 224 sites, with the screened hybrid HSE06, r²SCAN with 1/ε∞ of exact exchange (DD-r²SCAN), the middle-range hybrid HISS and plain r²SCAN. Each has its own band edges and its own curves, along the line between the two charges' minima. A small v is a vacancy. These missed their lab check: half of 16 in HSE06 were 0.12 to 2.3 eV where the measured activation energy is under 0.09, so a high one doesn't show that the real capture is slow."], "members": [{"member": "N_O", "r²SCAN": 0.06}, {"member": "F_O", "note": "0 is never the stable charge. Its own record has further notes. In F_O(-1), F has left its site.", "DD-r²SCAN": 0.02, "HISS": 0.02}]}, {"quantity": "the classical barrier to capturing a hole, in eV, where the level is in the gap and the curves give one under 2.5", "methods_and_checks": ["DFT, in supercells of 120 to 224 sites, with the screened hybrid HSE06, r²SCAN with 1/ε∞ of exact exchange (DD-r²SCAN), the middle-range hybrid HISS and plain r²SCAN. Each has its own band edges and its own curves, along the line between the two charges' minima. A small v is a vacancy. These missed their lab check: half of 16 in HSE06 were 0.12 to 2.3 eV where the measured activation energy is under 0.09, so a high one doesn't show that the real capture is slow."], "members": [{"member": "N_O", "note": "r²SCAN's rests on an extended curve."}, {"member": "F_O", "note": "0 is never the stable charge. Its own record has further notes. In F_O(-1), F has left its site. DD-r²SCAN's and HISS's rest on an extended curve. In HSE06, DD-r²SCAN and r²SCAN the carrier moves to other atoms on the way to the valence band, and the curves follow it."}]}]}